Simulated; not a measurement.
{"formula": "BeO", "space_group": "P6_3mc", "property": "the thermal expansion, the Grüneisen parameter, and the volume and bulk modulus when warm", "method": {"name": "quasi-harmonic phonons, starting from the crystal as relaxed in r²SCAN", "program": "The DFT code; the learned potential PET-OMAD; the learned potential PET-MAD; the learned potential PET-OMat", "settings": {"functional": "PBEsol", "axes": true}, "run_in": "PBEsol", "by_quantity": ["bulk modulus: PBEsol, Reuss's bound at 300 K, on the crystal relaxed again in that", "Grüneisen parameter: PBEsol, quasi-harmonic to first order, at 300 K, on the crystal relaxed again in that", "heat capacity: PBEsol, quasi-harmonic to first order, at constant pressure, with the electrons' part, if any, at 300 K, on the crystal relaxed again in that", "linear thermal expansion: PBEsol, quasi-harmonic to first order, at 300 K, on the crystal relaxed again in that; a mean over directions", "mean linear thermal expansion: PBEsol, quasi-harmonic to first order, on the crystal relaxed again in that; a mean over directions"], "in_general": "Phonons at a few wavevectors are calculated with the crystal pulled and pushed, after relaxing it in the chosen functional. Grüneisen's relation gives the expansion, at the volume of 0 K. Further anharmonicity and magnetic disorder are left out. For 50 simple crystals at 300 K, PBEsol and r²SCAN were typically 5–10% off measurement, and one time in ten a quarter off (Adachi, 2009; Corruccini and Gniewek, 1961; others). The DFT code gives the forces and stresses. Our own scripts take the compliance and the phonons by finite differences, and sum over the modes. Learned potentials, on structures that they relaxed, usually guide the choice of wavevectors and swelling.", "caveats": ["Learned potentials only chose its wavevectors and screened its stability.", "This first-order formula was chosen here over the full quasi-harmonic one because it matched measured expansions better, and this crystal may have been among those compared."]}, "caution": "Some of these results are doubtful; see the notes after them.", "values": {"mean_linear_thermal_expansion_at_300_K_by_PBEsol_in_10⁻⁶/K": 4.8, "mean_linear_thermal_expansion_from_300_to_1000_K_by_PBEsol_in_10⁻⁶/K": 8.2, "mean_Grüneisen_parameter_at_300_K_by_PBEsol": 0.96, "thermal_pressure_coefficient_at_300_K_by_PBEsol_in_MPa/K": 3.01, "Reuss_bulk_modulus_at_300_K_by_PBEsol_in_GPa": "207.3 (and 217.6 at 0 K without vibrations)", "heat_capacity_at_constant_pressure_at_300_K_by_PBEsol_in_J/(K·mol_of_atoms)": 13.2, "volume_at_300_K_with_vibrations_by_PBEsol_in_Å³_per_atom": "6.98 (and 6.87 without them)", "mean_linear_thermal_expansion_at_300_K_in_the_full_quasi-harmonic_approximation_by_PBEsol_in_10⁻⁶/K": 4.9, "share_of_the_positive_part_of_the_expansion_at_300_K_that_modes_with_a_negative_Grüneisen_parameter_cancel_by_PBEsol_in_%": 0, "thermal_expansion_along_a_at_300_K_by_PBEsol_in_10⁻⁶/K": 5.0, "thermal_expansion_along_b_at_300_K_by_PBEsol_in_10⁻⁶/K": 5.0, "thermal_expansion_along_c_at_300_K_by_PBEsol_in_10⁻⁶/K": 4.5, "lowest_thermal_expansion_in_any_direction_at_300_K_by_PBEsol_in_10⁻⁶/K": 4.5, "highest_thermal_expansion_in_any_direction_at_300_K_by_PBEsol_in_10⁻⁶/K": 5.0}, "structure": {"cell": {"a": 2.69, "c": 4.37}, "sites": [["Be", "2b", "1/3", "2/3", 0], ["O", "2b", "1/3", "2/3", 0.3777]], "relaxed_in": "r²SCAN", "starting_structure": "a measured one from the Crystallography Open Database"}, "notes_on_the_results": {"notes": ["Thermal expansion, quasi-harmonic to first order, in the DFT code with PBEsol, after relaxing the crystal again in that method, to 6.87 Å³ per atom. The phonons are frozen waves at 4 special wavevectors, in supercells of up to 16 atoms, with the crystal pulled and pushed by up to 0.8%. As a check, another set that samples the zone more coarsely (4 special wavevectors, in supercells of up to 16 atoms) gives a mean coefficient of 4.9 × 10⁻⁶/K and a mean Grüneisen parameter of 0.98. Along an axis the two sets differ by up to 0.2. Both sets were chosen by the learned potentials PET-OMAD and PET-MAD, which give 5.3 and 4.9 × 10⁻⁶/K for the mean coefficient, on structures that the potentials relaxed and DFT didn't.", "At 300 K the mean linear coefficient is 4.8 × 10⁻⁶/K: 5.0 across c and 4.5 along c. The mean coefficient is 2.3 at 200 K, 6.5 at 400 K, 7.6 at 500 K, 8.8 at 700 K, 9.5 at 1000 K and 9.8 at 1300 K, and averages 8.2 from 300 to 1000 K. The modes and the stiffness are kept as at 0 K, so a real crystal's coefficient usually rises further when hot. At 100 K these wavevectors give 0.3, which may be far off, since they stand poorly for the lowest modes.", "At 300 K the coefficient is the mean Grüneisen parameter, 0.96, times the heat capacity, 3.13 J/(K cm³), over three times the bulk modulus, 208.2 GPa by Reuss's bound, all at the volume that zero-point motion gives at 0 K. The first two multiply to the thermal pressure coefficient, by which the pressure rises at fixed volume: 3.01 MPa/K. The full quasi-harmonic approximation, which lets the crystal soften as it swells and here, as a simplification, takes each frequency as a straight line in the strain, gives 4.9 × 10⁻⁶/K, and in insulators tends to overshoot.", "The lowest third of the modes, at 382 cm⁻¹ on average and with 67% of their kinetic energy on O, have a Grüneisen parameter of 0.47, and add 1.1 × 10⁻⁶/K to the mean coefficient. For the middle third (637 cm⁻¹, 57% on O) those are 1.39 and 2.1, and for the highest (802 cm⁻¹, 73% on Be) 1.44 and 1.5. In the coarser set of wavevectors the parameters differ from these by up to 0.07, and the frequencies by up to 3%. No mode at these wavevectors has a negative Grüneisen parameter.", "If the cell were held, the thermal pressure would grow by 3.06 across c and 2.89 along c, in MPa/K. The compliances that turn that into strain, at the volume of 0 K, are S₁₁ + S₁₂ = 1.97, S₁₃ = −0.37 and S₃₃ = 2.33 per TPa.", "Zero-point motion changes the static crystal's volume by +1.46%, and warming to 300 K by a further +0.14%, which makes 6.98 Å³ per atom. That takes the bulk modulus from the static crystal's 217.6 GPa to 207.3. The heat capacity at 300 K is 13.1 J/(K·mol of atoms) at constant volume, and 13.2 at constant pressure.", "The calculated modes' frequencies follow, in cm⁻¹ at the volume of 0 K, with each one's Grüneisen parameter under an even pressure in brackets. At q = (0, 0, 1/4), which stands for 6.2% of the zone: 2 × 125 (0.34), 231 (1.28), 2 × 299 (0.16), 607 (1.26), 2 × 682 (1.81), 2 × 709 (1.63), 914 (0.88), 1039 (0.91). At q = (1/4, 0, 1/4), which stands for 37.5% of the zone: 262 (0.34), 270 (0.46), 388 (0.32), 438 (1.12), 486 (0.75), 595 (1.11), 675 (1.89), 679 (1.72), 698 (1.70), 707 (1.75), 875 (0.92), 1009 (0.90). At q = (1/2, 0, 1/4), which stands for 18.8% of the zone: 346 (0.16), 384 (0.23), 460 (0.23), 488 (0.55), 626 (1.40), 667 (2.01), 674 (2.01), 684 (1.08), 684 (1.85), 687 (1.52), 884 (0.99), 893 (0.82). At q = (1/4, 1/4, 1/4), which stands for 37.5% of the zone: 362 (0.20), 436 (0.59), 492 (0.45), 540 (0.74), 582 (0.89), 641 (1.01), 664 (1.89), 680 (1.93), 698 (1.91), 714 (1.75), 823 (0.94), 899 (0.92). Here q is in the reciprocal axes of the conventional cell.", "In DFT the crystal is stable at the wavevectors that were calculated, near the volume that zero-point motion gives it, and hasn't been tested elsewhere. It is stable throughout the zone in the learned potentials PET-OMAD, PET-MAD and PET-OMat, on structures that the potentials relaxed and DFT didn't. Left out are defects, melting and other changes of phase, and any anharmonicity beyond the modes' shift with strain."], "on_the_method": {"caveats": ["The modes and the stiffness are kept as at 0 K, so a real crystal's coefficient usually rises further when hot. At 100 K these wavevectors give 0.3, which may be far off, since they stand poorly for the lowest modes."]}}, "run_times": {"this_calculation": ["PBEsol single point, 150 runs: from 1 s (4 atoms, 486 k-points) to 12 s (16 atoms, 96 k-points) on 4 vCPUs, summing to 13 min.", "PBEsol relaxation (4 atoms, 486 k-points, 4 steps): 2 s on 4 vCPUs (Intel Xeon).", "The learned potential PET-OMAD, relaxation, and quasi-harmonic phonons in supercells (4-atom unit cell): 52 s on 4 vCPUs (AMD EPYC).", "The learned potential PET-MAD, relaxation, and quasi-harmonic phonons in supercells (4-atom unit cell): 75 s on 4 vCPUs (AMD EPYC).", "The learned potential PET-OMat, relaxation, and quasi-harmonic phonons in supercells (4-atom unit cell): 56 s on 4 vCPUs (AMD EPYC).", "Together these used 63 vCPU-minutes."]}}